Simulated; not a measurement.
{"formula": "PrMgSn", "space_group": "I4/mmm", "property": "optical response and colour of a metal", "method": {"name": "r²SCAN", "program": "our DFT code", "known_error": "In our tests on 21 metals, its reflectance near 633 nm missed the measured one by 4 percentage points in the median, but by 19 to 28 in copper, TiN and AuAl₂, and in an earlier test by 38 in VN."}, "notes": ["The spectrum is that of independent particles, without local fields or spin–orbit coupling. The free electrons' damping isn't calculated, but taken as 0.1 eV. The transitions between bands are smeared by 0.1 eV, and their lifetimes, which would smooth peaks and dips, are left out.", "A reflectance is a flat surface's at normal incidence, and the colour is that of its mirror reflection in daylight. They and ε are means over polarisations. The film is free-standing and has that mean ε, and the sunlight is AM1.5G. The sphere is far smaller than the wavelength, and a value for a range is a mean over photon energy.", "The 4f electrons of Pr are held in the core, so every transition from or to them is missing.", "The lowest plasmon is taken as the first energy at which ε₁ rises through zero with an ε₂ under 2, or under 5 if that zero is sharp. The strongest peak of energy loss can lie far higher. Over 8 eV ε₁ often grazes zero, so the plasmon can be many eV wide, and another zero could have counted. Its energy hasn't been tested against measurement.", "The remaining notes are on the crystal's structure and ground state.", "Pr is calculated as trivalent, with its 4f electrons held in the core, so their moment and levels are left out. Its PAW file is pslibrary's, regenerated with an added f projector that was set by agreement with VASP.", "The ground state's values with spin–orbit coupling are our DFT code's without it, plus the changes that VASP finds in r²SCAN, since our DFT code can't add it with our PAW files that hold 4f electrons in the core."], "caution": "The crystal's structure or ground state is in some doubt; see the notes after the results.", "values": {"unscreened_plasma_energy_of_free_electrons_eV": 2.85, "least_unscreened_plasma_energy_over_polarisations_eV": 2.05, "polarisation_of_plasmon_and_onset": "across c", "lowest_plasmon_eV": 12.89, "interband_onset_eV": null, "reflectance_percent": {"450 nm": 44, "550 nm": 44, "633 nm": 44, "650 nm": 44}, "permittivity_at_633_nm": {"ε1": 5.9, "ε2": 15}, "interband_ε2": {"0.5 eV": 28, "0.75 eV": 25, "1 eV": 22, "1.25 eV": 19, "1.5 eV": 15, "2 eV": 15, "3 eV": 15, "5 eV": 6.9}, "colour_CIELAB": {"L*": 72, "a*": 1, "b*": 0, "C*": 1}, "sunlight_absorbed_by_an_opaque_piece_percent": 52, "daylight_through_a_10_nm_film_percent": 30, "width_of_hyperbolic_range_eV": 0.0, "absorption_of_a_small_sphere_in_water_um2_per_um3": {"400 to 700 nm": 14, "700 to 1350 nm": 6.8}, "mean_interband_ε2_from_800_to_2500_nm": 21}, "structure": {"cell": {"a": 4.53, "c": 16.309}, "sites": [["Pr", "4e", 0, 0, 0.1647], ["Mg", "4c", 0, 0.5, 0], ["Sn", "4e", 0, 0, 0.3677]], "relaxed_in": "r²SCAN", "starting_structure": "a calculated one from the Materials Project"}, "ground_state": {"method": "r²SCAN", "program": "our DFT code", "energy_above_hull_meV_per_atom": 0, "magnetic_order_without_4f_moments": "none"}, "notes_on_the_results": {"notes": ["The free electrons' plasma energy is 2.85 eV (3.2 across c and 2.1 along c). The plasmon is given for light polarised across c, where the crystal conducts best. That polarisation's ε₁ first rises through zero at 1.16 eV, but with an ε₂ of 16 that is too damped to count as a plasmon. The lowest zero that is sharp, or has little loss, is the plasmon at 12.89 eV.", "Up to 8 eV, the mean ε₂ of the transitions between bands has a local peak of 17 at 3.6 eV. For light polarised across c, the ε₂ of the transitions between bands is already over 1 at 0.3 eV, the lowest energy that is looked at, so no onset is given. A clear window, in which it stays under 1 just above the plasmon, is looked for only where the plasmon lies under 5 eV.", "At 633 nm, depending on the polarisation, it reflects 45% across c and 42% along c, a contrast of 3 points.", "The absorption of a small sphere of it in water has no strong, clear peak between 0.5 and 5 eV, but rises to 73 μm² per μm³ by 5 eV. The sphere's plasmon needs ε₁ near −3.5 and a small ε₂.", "From 0.34 eV to 1.15 eV, ε₁ is negative for one polarisation and positive for another, and that is the widest of several such stretches. But to count as hyperbolic it has to be larger in size than ε₂ in both, and no such range is 0.05 eV wide. Within that stretch it comes nearest at 0.53 eV, where ε is −15 + 35i across c and 12 + 27i along c.", "The remaining notes are on the crystal's structure and ground state.", "Learned potentials relaxed some other structures of this formula and put them higher, and DFT didn't calculate them, so one may still be lower."]}, "run_times": {"this_property": ["Our DFT code, r²SCAN single point with independent-particle optics (6 atoms, 400 k-points, 57 empty bands): 4.3 min on 4 vCPUs (AMD EPYC)."]}}